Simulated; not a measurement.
{"formula": "C13H21Cl2Ir", "space_group": "P-1", "property": "band gap", "method": {"name": "HSE06, without phonons or spin–orbit coupling, but for the values that name the coupling", "program": "dft", "known_error": ""}, "notes": ["If this gap lies between the filled and the empty d levels of Ir, excitations within that shell can absorb light far below it.", "The change that spin–orbit coupling makes to the gap is from HSE06 made self-consistent with it.", "Coordinates of k are in the reciprocal axes of the conventional cell."], "structure": {"cell": {"a": 8.286, "b": 8.986, "c": 9.551, "alpha": 103.03, "beta": 98.6, "gamma": 100.56}, "sites": [["Ir", "2i", 0.1859, 0.1013, 0.1521], ["C", "2i", 0.0302, 0.2225, 0.4886], ["C", "2i", 0.0518, 0.4225, 0.2521], ["C", "2i", 0.1956, 0.3438, 0.2495], ["C", "2i", 0.2209, 0.2702, 0.5044], ["C", "2i", 0.2495, 0.3969, 1.0029], ["C", "2i", 0.2706, 0.2692, 0.3572], ["C", "2i", 0.2854, 0.3331, 0.1324], ["C", "2i", 0.2898, 0.437, 0.6041], ["C", "2i", 0.294, 0.1566, 0.5791], ["C", "2i", 0.4142, 0.22, 0.3039], ["C", "2i", 0.4186, 0.2537, 0.1638], ["C", "2i", 0.4604, 0.8548, 0.6268], ["C", "2i", 0.4587, 0.7797, 0.9308], ["H", "2i", 0.0176, 0.8958, 0.5829], ["H", "2i", 0, 0.2224, 0.5962], ["H", "2i", 0.0361, 0.6996, 0.5567], ["H", "2i", 0.0473, 0.4877, 0.1687], ["H", "2i", 0.0676, 0.6618, 0.7697], ["H", "2i", 0.0652, 0.5057, 0.3579], ["H", "2i", 0.1226, 0.3436, 0.9398], ["H", "2i", 0.2399, 0.152, 0.676], ["H", "2i", 0.2395, 0.5246, 0.5595], ["H", "2i", 0.2617, 0.5237, 0.0398], ["H", "2i", 0.2564, 0.4428, 0.7113], ["H", "2i", 0.2615, 0.0385, 0.5061], ["H", "2i", 0.3373, 0.3747, 0.9305], ["H", "2i", 0.3495, 0.6816, 0.9021], ["H", "2i", 0.3862, 0.7753, 0.5239], ["H", "2i", 0.3745, 0.8842, 0.6992], ["H", "2i", 0.4263, 0.4685, 0.6199], ["H", "2i", 0.4296, 0.1932, 0.6153], ["H", "2i", 0.4127, 0.8829, 0.9192], ["H", "2i", 0.4795, 0.0381, 0.3966], ["H", "2i", 0.4872, 0.2018, 0.9536], ["Cl", "2i", 0.1196, 0.9815, 0.8858], ["Cl", "2i", 0.1958, 0.8465, 0.186]], "relaxed_in": "r²SCAN+rVV10", "starting_structure": "a measured one from the Crystallography Open Database"}, "values": {"band_gap_eV": 3.84, "gap_type": "direct", "valence_top_at": "zone-boundary point k = (0, 0.5, 0)", "conduction_bottom_at": "zone-boundary point k = (0, 0.5, 0)", "least_direct_gap_eV": 3.84, "band_gap_with_spin_orbit_eV": 3.68, "gap_type_with_spin_orbit": "indirect, but nearly direct", "least_direct_gap_with_spin_orbit_eV": 3.69}, "ground_state": {"method": "r²SCAN+rVV10", "program": "dft", "energy_above_hull_meV_per_atom": 65, "band_gap_eV": 2.79, "band_gap_with_spin_orbit_eV": 2.63, "magnetic_order": "none"}, "run_times": {"this_property": ["HSE06 single point with band energies, 2 runs (74 atoms): 31 s (8 k-points, bands at 1 k-point) and 63 s (18 k-points, bands at 7 k-points) on 32 vCPUs (Intel Xeon).", "HSE06+SOC single point with band energies (74 atoms, 8 k-points, bands at 1 k-point): 3.2 min on 32 vCPUs (Intel Xeon).", "Together these used 2.5 vCPU-hours."]}}